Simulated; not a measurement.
{"formula": "Na3Sb", "space_group": "Fm-3m", "property": "effective masses", "method": {"name": "r²SCAN+rVV10 without spin–orbit coupling or phonons, as the bare bands' conductivity masses, averaged over each edge's carriers at 300 K", "program": "The DFT code and BoltzTraP2 26.3.1", "known_error": "In our tests against HSE06 with spin–orbit coupling, r²SCAN's mean masses were 8% off for the electrons of 12 semiconductors and 13% off for the holes of nine, which were mostly too light."}, "notes": ["The distance to the next band is the least at one k-point, among the states within 0.1 eV of the edge.", "Spin–orbit coupling on its heavy atoms can change the masses markedly.", "Spin–orbit coupling splits a degenerate valence top, and in our tests on nine cubic crystals made the holes' density-of-states mass 1.8 times lighter.", "The remaining notes are on the crystal's structure and ground state.", "Without spin–orbit coupling, a narrow gap in r²SCAN+rVV10 of a compound of Sb, Te, Hg or Tl can be too wide as well as too narrow.", "With spin–orbit coupling a gap in r²SCAN+rVV10 is usually too narrow, so it needn't be nearer the real one than the gap without."], "values": {"electron_mass_mₑ": 0.24, "electron_density_of_states_mass_mₑ": 0.41, "effective_density_of_conduction_states_at_300_K_per_cm3": 6.6e+18, "conduction_bottom_at": "Γ", "distance_to_the_next_conduction_band_eV": 1.66, "hole_mass_mₑ": 0.83, "hole_density_of_states_mass_mₑ": 4.1, "effective_density_of_valence_states_at_300_K_per_cm3": 2e+20, "valence_top_at": "Γ", "distance_to_the_next_valence_band_eV": 0.0}, "structure": {"cell": {"a": 7.427}, "sites": [["Na", "4a", 0, 0, 0], ["Na", "8c", 0.25, 0.25, 0.25], ["Sb", "4b", 0.5, 0.5, 0.5]], "relaxed_in": "r²SCAN+rVV10", "starting_structure": "a calculated one from the Materials Cloud three-dimensional crystals database, as copied in the data set Massive Atomic Diversity"}, "ground_state": {"method": "r²SCAN+rVV10", "program": "dft", "energy_above_hull_meV_per_atom": 15, "magnetic_order": "none"}, "notes_on_the_results": {"notes": ["Three bands meet at the valence top.", "The remaining notes are on the crystal's structure and ground state.", "The crystal lies 15 meV per atom above another structure of this formula, a measured one (COD 1010292) in space group P6_3/mmc."]}, "run_times": {"this_property": ["r²SCAN+rVV10 single point with band energies, 7 runs (4 atoms, 5×5×5 k-mesh): from 6 s (bands at 29 k-points) to 9 s (bands at 320 k-points) on 4 vCPUs (AMD EPYC), summing to 53 s.", "BoltzTraP2, band interpolation and Boltzmann transport (4 atoms, 4 bands, 599 irreducible k-points): 21 s on 4 vCPUs (AMD EPYC).", "Together these used 4.9 vCPU-minutes."]}}